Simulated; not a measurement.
{"formula": "Tl2PuTe2O8", "space_group": "P-1", "property": "electric field gradients and quadrupole couplings", "method": {"name": "r²SCAN+rVV10", "program": "dft", "known_error": "In our tests on 74 crystals, none a known magnet or with a U, 83 quadrupole couplings lay typically 10% from the measured ones, but small ones can be far off, and in four salts with nearly degenerate d orbitals Fe's Mössbauer splittings were mostly 1.6 to 3 times too large."}, "notes": ["The gradients are for atoms at rest. Vzz is the tensor's principal value of largest size. A coupling is the size of eQVzz/h, for the isotope's tabulated quadrupole moment Q (Stone, IAEA, INDC(NDS)-0833, 2021). A site's number counts its element's sites in the structure's order.", "Spin–orbit coupling is left out, which can move the gradients at and beside Tl, Pu and Te. In our tests it moved some heavy elements' by next to nothing, and Bi's in Bi₂Se₃ by over half.", "We haven't compared a gradient at Tl1 and Tl2 with measurement, so the known error doesn't cover it.", "The gradients are those of the magnetic state, whose order, uneven filling of the orbitals or slight distortion can give a site a gradient or an asymmetry that the structure's symmetry forbids. Where it makes a site's atoms differ, the largest is given. An NQR line leaves out the hyperfine field of that order, which would split it.", "The remaining notes are on the crystal's structure and ground state.", "A partly filled 5f shell has several states in r²SCAN, and a calculation can end in one that is up to 0.1 eV per atom above the lowest, with another gap and another ranking of the magnetic orders.", "r²SCAN puts the filled 5f levels of plutonium too high and the empty ones too low, so the real gap may be much wider than r²SCAN's, as it was by 1.5 to 2 eV in our tests of three dioxides.", "r²SCAN+rVV10 can choose the wrong magnetic order, or give one to a crystal that really has none."], "caution": "The crystal's structure or ground state is in some doubt; see the notes after the results.", "values": {"sites": {"Tl1": {"Vzz_1e21_V_per_m2": -11.2, "asymmetry": 0.69}, "Tl2": {"Vzz_1e21_V_per_m2": -21.7, "asymmetry": 0.65}, "Pu": {"Vzz_1e21_V_per_m2": null}, "Te1": {"Vzz_1e21_V_per_m2": -44.7, "asymmetry": 0.19}, "Te2": {"Vzz_1e21_V_per_m2": -49.2, "asymmetry": 0.35}, "O1": {"Vzz_1e21_V_per_m2": 3.41, "asymmetry": 0.12, "Vzz_axis": "towards a neighbouring Pu", "isotope": "17O", "quadrupole_coupling_size_MHz": 2.11, "highest_NQR_line_MHz": 0.631}, "O2": {"Vzz_1e21_V_per_m2": 7.67, "asymmetry": 0.49, "Vzz_axis": "towards a neighbouring Te", "isotope": "17O", "quadrupole_coupling_size_MHz": 4.75, "highest_NQR_line_MHz": 1.37}, "O3": {"Vzz_1e21_V_per_m2": 10.5, "asymmetry": 0.25, "Vzz_axis": "towards a neighbouring Te", "isotope": "17O", "quadrupole_coupling_size_MHz": 6.48, "highest_NQR_line_MHz": 1.92}, "O4": {"Vzz_1e21_V_per_m2": 9.11, "asymmetry": 0.26, "Vzz_axis": "towards a neighbouring Te", "isotope": "17O", "quadrupole_coupling_size_MHz": 5.64, "highest_NQR_line_MHz": 1.67}, "O5": {"Vzz_1e21_V_per_m2": 2.99, "asymmetry": 0.41, "Vzz_axis": "towards a neighbouring Pu", "isotope": "17O", "quadrupole_coupling_size_MHz": 1.85, "highest_NQR_line_MHz": 0.539}, "O6": {"Vzz_1e21_V_per_m2": 10.3, "asymmetry": 0.12, "Vzz_axis": "towards a neighbouring Te", "isotope": "17O", "quadrupole_coupling_size_MHz": 6.36, "highest_NQR_line_MHz": 1.9}, "O7": {"Vzz_1e21_V_per_m2": 8.74, "asymmetry": 0.24, "Vzz_axis": "along a (towards a neighbouring Te)", "isotope": "17O", "quadrupole_coupling_size_MHz": 5.41, "highest_NQR_line_MHz": 1.61}, "O8": {"Vzz_1e21_V_per_m2": 10.6, "asymmetry": 0.5, "Vzz_axis": "towards a neighbouring Te", "isotope": "17O", "quadrupole_coupling_size_MHz": 6.59, "highest_NQR_line_MHz": 1.89}}}, "structure": {"cell": {"a": 7.424, "b": 7.78, "c": 8.806, "alpha": 94.66, "beta": 106.78, "gamma": 106.64}, "sites": [["Tl", "2i", 0.0353, 0.4298, 0.1927], ["Tl", "2i", 0.3018, 0.4273, 0.5909], ["Pu", "2i", 0.1127, 0.9397, 0.2157], ["Te", "2i", 0.3425, 0.9095, 0.6318], ["Te", "2i", 0.3879, 0.2836, 0.9835], ["O", "2i", 0.0087, 0.0778, 0.3131], ["O", "2i", 0.1648, 0.1478, 0.0504], ["O", "2i", 0.1716, 0.7786, 0.4286], ["O", "2i", 0.1797, 0.3032, 0.8079], ["O", "2i", 0.2232, 0.8082, 0.1202], ["O", "2i", 0.2967, 0.7192, 0.7461], ["O", "2i", 0.4169, 0.1159, 0.3853], ["O", "2i", 0.4276, 0.5015, 0.1199]], "relaxed_in": "r²SCAN+rVV10", "starting_structure": "a guess, made by putting other elements into another crystal's structure, and relaxing or resizing it with learned potentials"}, "ground_state": {"method": "r²SCAN+rVV10", "program": "dft", "energy_above_hull_meV_per_atom": 61, "magnetic_order": "antiferromagnetic"}, "notes_on_the_results": {"notes": ["In 10²¹ V/m², Vzz comes out as +126 (asymmetry 0.15) at Pu. That isn't given as a value, since the f shell may be partly filled, and this calculation can't be relied on for which of its orbitals are filled.", "By Löwdin's projections, O3's p orbital along the axis of Vzz holds 1.44 electrons, and the two across it 1.74 each on average; O6's p orbital along the axis of Vzz holds 1.46 electrons, and the two across it 1.76 each on average; O8's p orbital along the axis of Vzz holds 1.46 electrons, and the two across it 1.75 each on average. These counts move charge from anions to cations, so they compare only between sites with like neighbours, and to about 0.03 electron. In our tests such counts followed large changes of a gradient, but not always those of about 10%.", "The remaining notes are on the crystal's structure and ground state.", "The ground state's moments on plutonium are the spins alone, without the orbital moments that spin–orbit coupling brings. The real moments on plutonium, and their order, may be quite different, or they may vanish."]}, "run_times": {"this_property": ["r²SCAN+rVV10 single point with electric field gradients (26 atoms, 96 k-points, spin-polarised): 7.7 min on 16 vCPUs (Intel Xeon).", "r²SCAN+rVV10 single point (26 atoms, 96 k-points, spin-polarised): 6.2 min on 16 vCPUs (Intel Xeon).", "Together these used 3.7 vCPU-hours."]}}